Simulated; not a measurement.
{"formula": "P2TeSe6", "space_group": "R3", "property": "Seebeck coefficient against doping and temperature", "of": {"carriers": "electrons"}, "method": {"name": "Boltzmann equation at a constant relaxation time, on HSE06's bands with spin–orbit coupling, as our own script fitted them to its levels and r²SCAN's", "program": "The DFT code and BoltzTraP2 26.3.1", "known_error": "In our only tests with gaps over 1 eV in r²SCAN, on three oxides and TiCoSb, whose gaps reach 2.2 eV, it fell short of all 14 measured coefficients, typically by a third."}, "notes": ["BoltzTraP2 interpolated the bands from 344 k-points that symmetry leaves distinct, and misses further points near the edges by about 1 meV.", "Each mass is that of one parabolic band with as many electrons and the same conductivity or Seebeck coefficient.", "The values without an axis are for grains of all orientations side by side.", "While one sign of carrier conducts, the coefficient depends on how the relaxation time changes with energy, and not on its length. The second set of values has scattering in proportion to the density of states, which in doped crystals missed measurements by more, nearly always falling short, and sometimes had the wrong sign.", "The highest power factor is sought among the dopings of 10¹⁷ to 10²¹ per cm³ that give the coefficient the carriers' own sign, and leave the Fermi level within 0.5 eV of the gap.", "Doping only moves the Fermi level in the static crystal's bands, which is crude at 10²¹ per cm³. Phonon drag and polarons are left out, and whether the crystal can be so doped or so heated isn't calculated.", "The remaining notes are on the crystal's structure and ground state.", "The gap in r²SCAN+rVV10 is typically 20 to 30% too narrow, by our tests.", "With spin–orbit coupling a gap in r²SCAN+rVV10 is usually too narrow, so it needn't be nearer the real one than the gap without."], "structure": {"cell": {"a": 6.466, "c": 20.009}, "sites": [["P", "3a", 0, 0, 0], ["P", "3a", 0, 0, 0.112], ["Te", "3a", 0, 0, 0.3881], ["Se", "9b", 0.0106, 0.6709, 0.8098], ["Se", "9b", 0.0183, 0.3342, 0.6357]], "relaxed_in": "r²SCAN+rVV10", "starting_structure": "a guess, made by putting other elements into another crystal's structure, and relaxing or resizing it with learned potentials"}, "values": {"net_doping_per_cm3": [1e+18, 1e+19, 1e+20, 1e+21], "seebeck_coefficient_microvolt_per_K": {"300 K": [-594, -397, -209, -58], "600 K": [-688, -490, -294, -115], "900 K": [-734, -538, -341, -152]}, "seebeck_coefficient_with_scattering_by_density_of_states_microvolt_per_K": {"300 K": [-515, -318, -132, -15], "600 K": [-622, -424, -229, -66], "900 K": [-682, -487, -291, -115]}, "seebeck_coefficient_by_axis_microvolt_per_K": {"a": {"300 K": [-588, -391, -202, -50], "600 K": [-682, -484, -288, -112], "900 K": [-732, -536, -339, -154]}, "c": {"300 K": [-609, -412, -225, -74], "600 K": [-701, -503, -307, -121], "900 K": [-738, -541, -343, -148]}}, "conductivity_over_relaxation_time_1e18_per_ohm_m_s": {"300 K": [0.022, 0.22, 2.0, 11], "600 K": [0.012, 0.12, 1.2, 8.5], "900 K": [0.0089, 0.088, 0.86, 7.0]}, "conductivity_over_relaxation_time_by_axis_1e18_per_ohm_m_s": {"a": {"300 K": [0.023, 0.23, 2.1, 10], "600 K": [0.013, 0.13, 1.2, 8.3], "900 K": [0.0088, 0.088, 0.86, 6.8]}, "c": {"300 K": [0.019, 0.18, 1.7, 11], "600 K": [0.012, 0.12, 1.2, 9.1], "900 K": [0.0089, 0.089, 0.87, 7.2]}}, "undoped_seebeck_coefficient_microvolt_per_K": {"900 K": 318}, "undoped_seebeck_coefficient_with_scattering_by_density_of_states_microvolt_per_K": {"900 K": 335}, "undoped_seebeck_coefficient_by_axis_microvolt_per_K": {"a": {"900 K": 387}, "c": {"900 K": 130}}, "undoped_conductivity_over_relaxation_time_1e18_per_ohm_m_s": {"900 K": 0.00067}, "undoped_conductivity_over_relaxation_time_by_axis_1e18_per_ohm_m_s": {"a": {"900 K": 0.00073}, "c": {"900 K": 0.00054}}, "undoped_carriers_of_each_sign_per_cm3": {"900 K": 2.6e+16}, "fermi_level_above_the_conduction_band_bottom_eV": {"300 K": [-0.12, -0.06, 0.01, 0.1], "600 K": [-0.31, -0.19, -0.07, 0.08], "900 K": [-0.52, -0.34, -0.16, 0.04]}, "conductivity_mass_in_electron_masses": {"300 K": [1.3, 1.3, 1.4, 2.6], "600 K": [2.3, 2.3, 2.4, 3.3], "900 K": [3.2, 3.2, 3.3, 4.0]}, "seebeck_mass_in_electron_masses": {"300 K": [2.2, 2.2, 2.2, 2.0], "600 K": [2.3, 2.3, 2.3, 2.1], "900 K": [2.2, 2.2, 2.2, 2.1]}, "highest_power_factor_over_relaxation_time_1e10_W_per_m_K2_s": {"300 K": 8.9, "600 K": 14, "900 K": 17}, "doping_at_that_power_factor_per_cm3": {"300 K": 2e+20, "600 K": 4e+20, "900 K": 6e+20}, "seebeck_coefficient_at_that_power_factor_microvolt_per_K": {"300 K": -169, "600 K": -183, "900 K": -188}, "gap_of_these_bands_eV": 1.58}, "ground_state": {"method": "r²SCAN+rVV10", "program": "dft", "energy_above_hull_meV_per_atom": 0, "magnetic_order": "none"}, "notes_on_the_results": {"notes": ["The bands are r²SCAN's, corrected by a fit to HSE06's own levels at 34 k-points. Near the edges the fit misses a point that is left out of it by about 3 meV, on average.", "The bands have a gap of 1.58 eV, against a gap of 1.31 eV in r²SCAN with spin–orbit coupling.", "Within 0.3 eV of their bottom, the conduction bands have minima at a point near k = (0.18, 0.17, 0.01) (6 valleys, in one spin–orbit branch), at the zone-boundary point k = (0.5, 0, 0.5) (3 valleys, in one spin–orbit branch, 0.16 eV higher) and at the zone-boundary point k = (0, 0.5, 1) (3 valleys, in one spin–orbit branch, 0.17 eV higher). Here k is in the reciprocal axes of the conventional cell. Valleys with a barrier of under 15 meV between them count as one. Where the coupling parts the spins, a valley that is named for a point may lie beside it.", "The undoped values hang on the gap, and the coefficient above all on the assumption that electrons and holes have the same relaxation time. At 900 K they hold only for a perfect crystal, since a real one's defects can outnumber so few carriers. At 300 and 600 K the gap is too wide for the sums to give them."]}, "run_times": {"this_property": ["r²SCAN single point, 2 runs (9 atoms): 9 s (50 k-points) and 20 s (196 k-points) on 4 vCPUs (AMD EPYC).", "r²SCAN single point with band energies, 4 runs (9 atoms, 50 k-points): from 13 s (bands at 15 k-points) to 27 s (bands at 69 k-points) on 4 vCPUs (AMD EPYC), summing to 78 s.", "r²SCAN+SOC single point with band energies, 7 runs (9 atoms, 50 k-points): from 7 s (bands at 4 k-points) to 53 s (bands at 119 k-points) on 16 vCPUs (AMD EPYC), summing to 3.2 min.", "Gaussian-process model of a hybrid's correction to the bands, 3 runs: 2 to 3 s each on 4 vCPUs (AMD EPYC), summing to 8 s.", "HSE06+SOC single point with band energies, 2 runs (9 atoms, 16 k-points, light settings): 3.0 min (bands at 12 k-points) and 5.2 min (bands at 18 k-points) on 16 vCPUs (AMD EPYC).", "BoltzTraP2, band interpolation and Boltzmann transport (9 atoms, 18 bands, 344 irreducible k-points): 8 s on 4 vCPUs (AMD EPYC).", "BoltzTraP2, band interpolation and search for valleys (9 atoms, 18 bands, 344 irreducible k-points): 4 s on 4 vCPUs (AMD EPYC).", "Together these used 3.2 vCPU-hours."]}}